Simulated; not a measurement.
{"formula": "WFe4Ir", "space_group": "F-43m", "property": "plasma frequency and Fermi velocity", "method": {"name": "r²SCAN", "program": "The DFT code and BoltzTraP2 26.3.1", "known_error": "In our tests on 28 metals, its plasma frequencies missed the measured ones by 13% in the median and were mostly too high, most of all in the magnets Fe and FeSn, at 1.7 and 2.6 times the measured."}, "notes": ["BoltzTraP2 interpolated the bands from 104 irreducible k-points. The sums over the Fermi surface are at 300 K, without spin–orbit coupling. The plasma frequency is Drude's, unscreened. All electrons are taken to have one mean free path λ, which isn't calculated. Correlations that make electrons heavier are left out.", "These are the figures of the magnetic order that is given, and can change much with that order.", "The remaining notes are on the crystal's structure and ground state.", "r²SCAN puts the magnetic metals Cr, Fe and Co too low in energy beside many of their compounds, so one that has been made can seem unstable, most of all where that element is among its competing phases.", "The magnetic orders were compared without spin–orbit coupling, which is strong on W, and can change which is lowest.", "r²SCAN can give a metal moments that are too large, or that the real one lacks, and can choose the wrong order."], "structure": {"cell": {"a": 6.686}, "sites": [["W", "4a", 0, 0, 0], ["Fe", "16e", 0.6256, 0.6256, 0.6256], ["Ir", "4c", 0.25, 0.25, 0.25]], "relaxed_in": "r²SCAN", "starting_structure": "a calculated one from the Alexandria database"}, "values": {"plasma_frequency_eV": 3.4, "rms_fermi_velocity_1e5_m_per_s": 2.96, "resistivity_times_mean_free_path_1e-16_ohm_m2": 13.3, "spin_polarisation_of_current_percent": 8}, "ground_state": {"method": "r²SCAN", "program": "dft", "energy_above_hull_meV_per_atom": 149, "magnetic_order": "ferrimagnetic"}, "notes_on_the_results": {"notes": ["The mean plasma frequency is 2.51 eV for the majority spin and 2.30 eV for the minority spin, which add in squares. In these sums the two spins have 0.26 and 0.37 states per eV and atom, with root-mean-square velocities of 3.38 and 2.63 × 10⁵ m/s. With one relaxation time, the current's spin polarisation is 8%, in favour of the majority spin."]}, "run_times": {"this_property": ["r²SCAN single point with band energies, 2 runs (6 atoms, 11×11×11 k-mesh, spin-polarised): 24 s (bands at 45 k-points) and 33 s (bands at 104 k-points) on 4 vCPUs (AMD EPYC).", "r²SCAN single point with band energies (6 atoms, 11×11×11 k-mesh, bands at 320 k-points, spin-polarised): 20 s on 16 vCPUs (AMD EPYC).", "BoltzTraP2, band interpolation and Boltzmann transport, 2 runs (6 atoms, 10 bands): 6 s (45 irreducible k-points) and 6 s (104 irreducible k-points) on 4 vCPUs (Intel Xeon).", "Together these used 9.9 vCPU-minutes."]}}